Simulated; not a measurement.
{"formula": "HfW2O8", "space_group": "P-3m1", "property": "surface energy and band edges", "of": {"face": "(0 0 0 1)", "termination": "O, with W at 1.72 Å beneath it as cut"}, "method": {"name": "r²SCAN+rVV10 on a slab, with HSE06 for the band edges that are marked so", "program": "dft", "known_error": "In our tests on ten faces, ionisation energies were on average 0.4 eV off in HSE06 and 0.8 in r²SCAN, and up to 1.1 and 1.7 too low (MgO), and seven faces' affinities 0.3 and 0.4 eV off on average, and up to 0.9 and 1.2; the surface energy is untested."}, "notes": ["Layers, chains or molecules can stay where the learned potential left them, with forces under the limit, so the outer atoms' moves are unsure.", "The cut isn't flat, but goes round some atoms.", "The cut breaks no bond between nearest neighbours.", "The slab is bare and stoichiometric. A learned potential (PET-OMat) chose its cut and starting positions, from which r²SCAN+rVV10 relaxed it, with its middle held. A reconstruction may have been missed.", "The remaining notes are on the crystal's structure and ground state.", "In a wide-gap oxide of Ti, V, Nb, Ta, Mo or W, the gap in r²SCAN+rVV10 is typically 0 to 15% below the measured edge of absorption, by our tests.", "With spin–orbit coupling a gap in r²SCAN+rVV10 is usually too narrow, so it needn't be nearer the real one than the gap without."], "values": {"surface_energy_J_per_m2": 0.29, "cleavage_energy_meV_per_A2": 36.5, "ionisation_energy_eV": 9.4, "electron_affinity_eV": 5.15, "ionisation_energy_hse06_eV": 10.2, "electron_affinity_hse06_eV": 4.9, "gap_at_face_eV": 4.25, "tensile_surface_stress_averaged_over_directions_N_per_m": 0.1, "outer_atoms_move_out_from_slab_middle_A": {"O": 0.02}}, "structure": {"cell": {"a": 5.896, "c": 5.618}, "sites": [["Hf", "1a", 0, 0, 0], ["W", "2d", "1/3", "2/3", 0.3063], ["O", "2d", "1/3", "2/3", 0.6127], ["O", "6i", 0.1665, 0.8335, 0.2066]], "relaxed_in": "r²SCAN+rVV10", "starting_structure": "a calculated one from the Open Quantum Materials Database", "slab": {"atoms": 33, "thickness_A": 16.9, "surface_cell": {"a": 5.9, "b": 5.9, "gamma": 120.0}}}, "ground_state": {"method": "r²SCAN+rVV10", "program": "dft", "energy_above_hull_meV_per_atom": 77, "magnetic_order": "none"}, "notes_on_the_results": {"notes": ["The values leave out spin–orbit coupling, which takes the crystal's gap from 4.25 to 4.09 eV, and can move both band edges."]}, "run_times": {"this_property": ["The learned potential PET-OMat, first guess at the structure, which DFT may not use (11 atoms): 11 s on 4 vCPUs (Intel Xeon).", "The learned potential PET-OMat, screening and relaxations of candidate slabs (at most 128 atoms, 12 faces): 5.9 min on 16 vCPUs (AMD EPYC).", "r²SCAN+rVV10 relaxation in a fixed cell, 2 runs (9 k-points, cell with vacuum): 17 s (33 atoms, 6 steps) and 20 s (22 atoms, 8 steps) on 16 vCPUs (Intel Xeon).", "r²SCAN+rVV10 single point, 4 runs: from 9 s (11 atoms, 80 k-points) to 34 s (33 atoms, 16 k-points, cell with vacuum) on 4 vCPUs (Intel Xeon), summing to 79 s.", "r²SCAN+rVV10 single point with band energies (33 atoms, 16 k-points, bands at 12 k-points, cell with vacuum): 19 s on 16 vCPUs (Intel Xeon).", "r²SCAN+rVV10 single point with band energies (11 atoms, 48 k-points, bands at 1 k-point): 8 s on 4 vCPUs (Intel Xeon).", "HSE06 single point with band energies (11 atoms, 48 k-points, bands at 1 k-point): 13 s on 16 vCPUs (AMD EPYC).", "HSE06 single point (22 atoms, 9 k-points, cell with vacuum): 21 s on 16 vCPUs (Intel Xeon).", "Together these used 2.1 vCPU-hours."]}}